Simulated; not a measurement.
{"fragment": "CH3CH(CH3)CHC(CH3)CH3", "formula": "C7H14", "face": "Ru(10-11)", "about": "Part of a network of reactions for the thermal atomic layer deposition of Ru on itself. The slab was cut from the crystal at rev-vdW-DF2's lattice (a = 2.711, c = 4.276 Å), and is 6.5 Å thick, with its lowest 50% of atoms held. In rev-vdW-DF2 its surface energy is 10% above that of the lowest face that was tried, (0001). In rev-vdW-DF2's tests of this slab with Cl, CO and an adatom, a finer k-mesh than the energies' moved an energy of adsorption by up to 0.02 eV (1.0%), a wider cell (where the site was the same) by 0.008 eV (0.4%), and more held layers by 0.09 eV (4.8%), where the percentages are of those energies' mean size.", "method": "Plane-wave PAW DFT. rev-vdW-DF2 made the structures and vibrations, from starts that learned potentials proposed, and r²SCAN+rVV10, optB88-vdW and RPBE are single points on those structures. optB88-vdW is close kin to rev-vdW-DF2, so their agreement shows little, and RPBE has no dispersion, so it binds large fragments too weakly. A star marks what is adsorbed. Each fragment is alone in its cell on a clean face, where a film that grows is crowded and rough. Energies are electronic, with no zero-point energy unless they say so. The slab is Ru56, with its lowest 28 atoms held, in a cell of 0.93 nm² by 25 Å, with a dipole correction. Its k-mesh is 2×2 shifted for structures and 3×3 for energies, which are extrapolated from a Gaussian smearing of 0.2 eV. Each energy had a search for lower electronic states. rev-vdW-DF2's also tested for a magnet, and the other methods have spin only where it found one. Free molecules and solids were relaxed in rev-vdW-DF2 too, in cells and meshes of their own, and each method has one cutoff for them and the slab. Atoms count as bonded within 1.22 times the sum of their covalent radii plus 0.1 Å, and hollows of different stacking aren't told apart. Wavenumbers are with the slab held still, so by the reduced mass the stretch of a bond to one of its atoms is too low, by up to about half where that atom is much the lighter.", "search": "The learned potential PET-MAD relaxed 112 starts, which were made by docking it at random sites. It then tried 96 changes to the lowest. Another learned potential relaxed 144 more starts. DFT relaxed 5 of the proposed structures.", "known_errors": ["Against 9 binding energies of H, O and small molecules on Ru, Rh and Ir, derived from measurements, the mean absolute error was 0.33 eV (29% of the mean size) in rev-vdW-DF2, 0.49 (43%) in r²SCAN+rVV10, 0.33 (29%) in optB88-vdW and 0.29 (25%) in RPBE. In rev-vdW-DF2, all of them were too strong. RPBE's error is mostly that of NH₃ and two alkanes, which it binds too weakly or not at all. In rev-vdW-DF2, 7 differences between them of over 0.2 eV (0.61 on average) were 25% off, and 100% had the right sign. So rev-vdW-DF2 missed our pass mark (0.2 eV and 25%, with differences under 50% off and 85% right in sign). Trends between faces are barely tested. No measured case had a halogen, a precursor or a large ligand, or was on Mo or a compound.", "A random 75 early fragments were searched again, about three times as hard and from another seed. In rev-vdW-DF2 that found a state over 0.1 eV lower (3% of a mean formation energy) in 6 of them, by at most 0.8 eV. The larger ones among them had had about 50 to 65 starts on PET-MAD, where later ones have 112."], "adsorption_energy_eV": {"reaction": "CH3CH(CH3)CHC(CH3)CH3(g) → CH3CH(CH3)CHC(CH3)CH3*", "rev-vdW-DF2": -1.5, "r²SCAN+rVV10": -1.87, "optB88-vdW": -1.47, "RPBE": 0.37, "range": "2.24 eV, 172% of their mean size (0.40 eV without RPBE)", "signs": "differ, but only by RPBE's"}, "formation_energy_eV": {"reaction": "7 CH4(g) → CH3CH(CH3)CHC(CH3)CH3* + 7 H2(g)", "rev-vdW-DF2": 3.57, "r²SCAN+rVV10": 3.87, "optB88-vdW": 3.57, "RPBE": 6.35, "range": "2.78 eV, 64% of their mean size (0.30 eV without RPBE)", "signs": "agree"}, "desorption": {"about": "Whole, by detailed balance with an ideal gas, assuming that every collision sticks with no barrier, on 15 sites a nm². It may react sooner. The adsorbate's atoms vibrate harmonically on a rigid slab, with imaginary modes and those under 50 cm⁻¹ raised to that, which understates the entropy of what is loosely bound.", "°C": [200, 300, 400], "rev-vdW-DF2_zero_point_change_on_adsorbing_eV": -0.07, "free_energy_of_adsorption_at_10_Pa_eV": {"rev-vdW-DF2": [-0.12, 0.18, 0.48], "r²SCAN+rVV10": [-0.49, -0.19, 0.11], "optB88-vdW": [-0.09, 0.21, 0.51]}, "log10_rate_constant_per_s": {"rev-vdW-DF2": [2.6, 5.5, 7.4], "r²SCAN+rVV10": [-1.3, 2.2, 4.7], "optB88-vdW": [2.9, 5.7, 7.6], "range": [4.2, 3.5, 2.9]}, "unbound_at_this_structure_or_too_weakly_bound_for_a_rate_in": ["RPBE"]}, "in_rev-vdW-DF2": {"bonded": "C to 1 Ru; C to 2 Ru", "bonds_to_the_slab_Å": {"C5–Ru(s)": [2.17], "C10–Ru(s)": [2.19, 2.53]}, "own_bonds_Å": {"C1–C5": 1.51, "C5–C6": 1.52, "C5–C10": 1.45, "C10–C12": 1.53, "C12–C14": 1.52, "C12–C18": 1.54}, "bader_charge_e": -0.23, "bader_charges_e": {"C1": -0.04, "C5": -0.08, "C6": 0.02, "C10": -0.19, "C12": 0.07, "C14": 0.01, "C18": 0.02}, "work_function_eV": {"clean": 5.2, "with_it": 4.04}, "d_band_centre_of_the_bonded_atoms_when_clean_eV": -1.38, "largest_move_of_a_slab_atom_Å": 0.17, "wavenumbers_cm-1": "58 66 71 103 138 171 206 216 223 254 283 303 312 324 393 400 438 529 588 699 825 879 911 925 929 938 993 1017 1027 1034 1094 1144 1164 1223 1256 1272 1309 1331 1339 1350 1358 1363 1387 1419 1426 1435 1442 1455 1485 2533 2542 2615 2717 2878 2885 2928 2934 2964 2970 2992 3002 3017 3039", "poses_and_their_eV_above_it_on_the_structures_mesh": [["C to 1 Ru; C to 2 Ru", 0.0], ["C to 1 Ru (×2)", 0.04], ["C to 1 Ru; C to 2 Ru; H to 1 Ru", 0.05], ["C to 1 Ru (×2)", 0.08]], "structure_Å": "C1 0.00 0.00 2.48; H2 -0.79 -0.70 2.07; H3 -0.06 -0.25 3.56; H4 1.01 -0.29 2.14; C5 -0.32 1.46 2.24; C6 -1.50 1.91 3.08; H7 -1.23 1.95 4.15; H8 -2.32 1.17 2.97; H9 -1.91 2.88 2.78; C10 0.78 2.35 1.90; H11 1.74 1.75 1.79; C12 1.15 3.66 2.59; H13 1.84 4.21 1.88; C14 0.04 4.64 2.95; H15 -0.52 4.33 3.84; H16 0.46 5.64 3.14; H17 -0.73 4.76 2.14; C18 2.02 3.35 3.82; H19 2.90 2.75 3.55; H20 1.43 2.79 4.57; H21 2.37 4.28 4.29; Ru(s) -0.54 2.07 0.17; Ru(s) 2.10 2.07 -0.24"}, "run_times": ["a search for a fragment's poses with the learned potential PET-MAD (77 atoms): 421 s on 16 vCPUs (Intel Xeon).", "relaxations with a learned potential, and not DFT (77 atoms): 26 s on one shared H100.", "rev-vdW-DF2 relaxation of a slab, 6 runs (56 to 77 atoms): 27 to 418 s each on 16 vCPUs (AMD EPYC, Intel Xeon).", "rev-vdW-DF2 single point on a slab, with a search for lower electronic states, 4 runs (56 to 77 atoms): 19 to 386 s each on 16 vCPUs (AMD EPYC, Intel Xeon).", "r²SCAN+rVV10 single point on a slab, with a search for lower electronic states, 2 runs (56 to 77 atoms): 107 to 210 s each on 16 vCPUs (AMD EPYC, Intel Xeon).", "optB88-vdW single point on a slab, with a search for lower electronic states, 2 runs (56 to 77 atoms): 64 to 68 s each on 16 vCPUs (Intel Xeon).", "RPBE single point on a slab, with a search for lower electronic states, 2 runs (56 to 77 atoms): 29 to 52 s each on 16 vCPUs (AMD EPYC).", "rev-vdW-DF2 force constants of an adsorbate by finite differences in the DFT code, 4 runs (77 atoms): 382 to 639 s each on 16 vCPUs (AMD EPYC, Intel Xeon)."]}